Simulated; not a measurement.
{"formula": "FrBi2Cl7", "space_group": "Cmmm", "property": "effective masses", "method": {"name": "r²SCAN+rVV10 without spin–orbit coupling or phonons, as the bare bands' conductivity masses, averaged over each edge's carriers at 300 K", "program": "The DFT code and BoltzTraP2 26.3.1", "known_error": "Without spin–orbit coupling, masses in compounds of Tl, Pb, Bi, Po or At can be far off, and in our tests on two lead chalcogenides were about four times the measured ones or more."}, "notes": ["A carrier's mass is the harmonic mean over directions.", "The distance to the next band is the least at one k-point, among the states within 0.1 eV of the edge.", "Spin–orbit coupling on its heavy atoms can change the masses markedly.", "Coordinates of k are in the reciprocal axes of the conventional cell.", "The remaining notes are on the crystal's structure and ground state.", "Nearly all the compounds of Fr from which the hull is built are copies of like elements' compounds, so a missing competing phase is likelier than usual.", "Without spin–orbit coupling, the gap in r²SCAN+rVV10 of a compound of Pb, Bi or Po can be far wider than the real one, as it is in PbTe and Bi₂Te₃.", "With spin–orbit coupling a gap in r²SCAN+rVV10 is usually too narrow, so it needn't be nearer the real one than the gap without."], "values": {"electron_mass_mₑ": 0.25, "electron_masses_by_direction_mₑ": {"along c": 0.093, "along a": 1.3, "along b": 1.8}, "electron_density_of_states_mass_mₑ": 0.57, "effective_density_of_conduction_states_at_300_K_per_cm3": 1.1e+19, "conduction_bottom_at": "zone-boundary point k = (0, 0, 0.5)", "distance_to_the_next_conduction_band_eV": 0.54, "hole_mass_mₑ": 0.53, "hole_masses_by_direction_mₑ": {"along c": 0.4, "along a": 0.6, "along b": 0.67}, "hole_density_of_states_mass_mₑ": 0.79, "effective_density_of_valence_states_at_300_K_per_cm3": 1.8e+19, "valence_top_at": "zone-boundary point k = (0.5, 0.5, 0.5)", "distance_to_the_next_valence_band_eV": 0.33}, "structure": {"cell": {"a": 8.625, "b": 13.875, "c": 5.406}, "sites": [["Fr", "2a", 0, 0, 0], ["Bi", "4j", 0, 0.3003, 0.5], ["Cl", "2c", 0.5, 0, 0.5], ["Cl", "4i", 0, 0.2856, 0], ["Cl", "8q", 0.188, 0.138, 0.5]], "relaxed_in": "r²SCAN+rVV10", "starting_structure": "a guess, made by putting other elements into another crystal's structure, with its cell estimated from like compounds, by learned potentials and a fit to DFT's volumes"}, "ground_state": {"method": "r²SCAN+rVV10", "program": "dft", "energy_above_hull_meV_per_atom": 35, "magnetic_order": "none"}, "run_times": {"this_property": ["r²SCAN+rVV10 single point with band energies (10 atoms, 32 k-points, bands at 36 k-points): 28 s on 4 vCPUs (Intel Xeon).", "r²SCAN+rVV10 single point with band energies, 5 runs (10 atoms, 32 k-points): from 21 s (bands at 185 k-points) to 42 s (bands at 256 k-points) on 16 vCPUs (Intel Xeon), summing to 2.5 min.", "BoltzTraP2, band interpolation and Boltzmann transport (10 atoms, 4 bands, 698 irreducible k-points): 12 s on 4 vCPUs (AMD EPYC).", "Together these used 42 vCPU-minutes."]}}